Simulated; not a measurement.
{"title": "The residual resistivity of PtSi (MnP type) with Si on sites of Pt, 6.0 for each 100 of all its sites, which is 12% of its Pt sites", "composition, at.%": {"Si": 56.0, "Pt": 44.0}, "the perfect crystal": "PtSi (MnP type), Pnma (62)", "series": ["The residual resistivity of PtSi (MnP type) with Si on sites of Pt", "The residual resistivity of PtSi (MnP type) with defects, about 6 for each 100 of all the crystal's sites", "The residual resistivity of silicides with Si on sites of the other element, about 6 for each 100 of all the crystal's sites"], "method": "The Kubo–Greenwood formula, summed by our own script on the levels and velocities of plane-wave PAW DFT in VASP 6.6.1, in r²SCAN, PBEsol and LDA, all on structures that PBEsol relaxed at 400 eV on 2×2×2 k-points. Each method has one self-consistent run on each cell, on 8 other inequivalent k-points, at 400 eV, with a Gaussian smearing of 0.1 eV and the PBE PAW datasets Si and Pt. The runs have no spin, and no moments were tried. A periodic cell conducts perfectly by itself, so each one's conductivity, as a mean over directions, was summed with an added scattering rate η of 0.1 to 0.5 eV (a Lorentzian's half width), and fitted to 1/(ρ + aη) + cη. The result is the cells' mean ρ, and the extrapolation is our own. The atoms are at rest, so it leaves out phonons, as well as grain boundaries, surfaces, spin–orbit coupling and localisation beyond the cell.", "structures found by": "Three supercells of different shapes each had 100 Si and 100 Pt sites. In each, 12 random Pt atoms were replaced by Si. Each cell was shaken and relaxed on the learned potential PET-MAD, and PBEsol then relaxed its atoms and its cell. The disorder is frozen in, and wasn't annealed. We didn't calculate whether the crystal would hold so much, or would hold it in this form, so a real film may instead have other defects, clusters or a second phase.", "our tests": "We compared about 680 of our results with about 3 defects for each 100 sites, in PBEsol, with the dilute limit by another method and program, which they needn't match exactly. In hosts with ample carriers, about 530 defects with no spin gave a median of 0.99 times that limit, with four fifths between 0.78 and 1.22 times, and all between 0.3 and 2.5. Another 70 weak scatterers, whose limit is under 5 µΩ·cm, gave 0.8 to 2.3 times, and 34 that were run with spin 0.2 to 1.9. In semimetals and other hosts with few carriers, 46 gave 0.1 to 3.3 times. That leaves out the cases that we call unresolved and ten whose guests lay in another place, and no larger amount was compared. The functionals share these errors, so their spread is no bound on them.", "lab check": "This method narrowly passed its lab check on crystals. r²SCAN (or PBEsol, for three with moments) was off by a factor of 1.32 on average, where our limit for passing is 1.35, against the measured residual resistivities of 21 crystals with 2 to 26% of vacancies or solutes. It gave 0.6 to 1.3 times the measured value, but 3.5 times for one nitride whose perfect crystal is unstable. It put in the right order all ten pairs that differ only in amount, and whose measured values differ by over 20%. None had interstitials or exchanged atoms, and none was of NiAl, TiN, Ru, Mo, Rh or Ir.", "doubts": ["Some of these results are doubtful; see the notes after them."], "results": {"r²SCAN": {"the residual resistivity, in µΩ·cm": 162, "the same from each cell alone, µΩ·cm": [148, 157, 182], "the same from η of 0.2 to 0.6 eV, µΩ·cm": 163, "the same for the perfect crystal, which should give zero, µΩ·cm": 2.2, "states at the Fermi level, per eV and atom": 0.27, "the perfect crystal's states there": 0.27}, "PBEsol": {"the residual resistivity, in µΩ·cm": 156, "the same from each cell alone, µΩ·cm": [145, 153, 171], "the same from η of 0.2 to 0.6 eV, µΩ·cm": 156, "the same for the perfect crystal, which should give zero, µΩ·cm": 2.8, "states at the Fermi level, per eV and atom": 0.29, "the perfect crystal's states there": 0.29}, "LDA": {"the residual resistivity, in µΩ·cm": 156, "the same from each cell alone, µΩ·cm": [146, 153, 170], "the same from η of 0.2 to 0.6 eV, µΩ·cm": 156, "the same for the perfect crystal, which should give zero, µΩ·cm": 2.9, "states at the Fermi level, per eV and atom": 0.29, "the perfect crystal's states there": 0.28}}, "the methods' range, as % of their mean": 4, "the resistivity over the number of defects for each 100 of all the sites, µΩ·cm": {"r²SCAN": 27, "PBEsol": 26, "LDA": 26}, "each element's rough share of the states at the Fermi level within the atoms' spheres, in r²SCAN, %": {"Si": 29, "Pt": 71}, "the relaxed cells, in PBEsol": {"density, g/cm³": 11.1, "the perfect crystal's density, g/cm³": 12.4, "swelling over the perfect crystal with as many sites, % by volume (unsure by 0.5 points or more)": 1.4, "the largest principal strain of any cell against the perfect crystal, at equal volumes, % (unsure by up to 2 points)": 2.5, "rms move of the atoms from their sites, Å": 0.21, "shortest and typical distance from an atom of the first element to the nearest of the second, Å": {"Pt–Pt": [2.73, 2.84], "Pt–Si": [2.34, 2.41], "Si–Si": [2.28, 2.68]}}, "the first cell": {"vectors, Å": [[5.573, 3.641, -11.944], [11.08, 7.283, 5.941], [5.585, -14.626, -0.013]], "atoms, Å": [["Si", 12.21, -10.16, -8.48], ["Si", 10.33, 6.59, -9.39], ["Si", 9.3, 4.51, -6.73], ["Si", 6.77, -11.82, 0.56], ["Si", 8.49, 5.11, -10.3], ["Si", 12.12, -6.33, -8.45], ["Si", 10.1, -8.24, 2.47], ["Si", 14.88, -6.47, -6.52], ["Si", 7.36, -8.22, 0.51], ["Si", 12.07, -2.75, -8.47], ["Si", 10.11, -4.6, 2.5], ["Si", 14.86, -2.78, -6.49], ["Si", 7.33, -4.6, 0.53], ["Si", 6.94, -2.73, -2.58], ["Si", 10.12, -0.88, -3.42], ["Si", 9.27, -2.77, -0.51], ["Si", 7.34, -1.02, -5.63], ["Si", 8.42, -2.81, -4.47], ["Si", 12.06, 0.88, -8.48], ["Si", 10.12, -1.04, 2.45], ["Si", 14.87, 0.85, -6.49], ["Si", 7.32, -0.89, 0.59], ["Si", 6.62, 0.85, -2.47], ["Si", 9.92, 2.54, -3.35], ["Si", 9.27, 0.99, -0.38], ["Si", 7.39, 2.52, -5.53], ["Si", 8.38, 2.89, -1.54], ["Si", 12.07, 4.47, -8.34], ["Si", 10.15, 2.64, 2.33], ["Si", 15.21, 4.42, -6.68], ["Si", 7.3, 2.74, 0.75], ["Si", 12.32, -9.86, -2.62], ["Si", 10.06, 6.42, -3.45], ["Si", 9.24, 4.72, -0.4], ["Si", 12.97, -8.23, -5.59], ["Si", 8.21, 4.45, -4.48], ["Si", 17.76, -6.48, -8.35], ["Si", 10.12, 6.4, 2.46], ["Si", 14.94, 8.36, -6.32], ["Si", 12.91, -8.2, 0.56], ["Si", 12.13, -6.38, -2.5], ["Si", 15.66, -4.6, -3.52], ["Si", 14.87, -6.32, -0.46], ["Si", 12.9, -4.6, -5.48], ["Si", 12.1, -6.45, 3.52], ["Si", 15.7, -4.61, 2.16], ["Si", 20.52, -2.82, -6.46], ["Si", 12.9, -4.59, 0.52], ["Si", 12.07, -2.81, -2.51], ["Si", 15.67, -0.95, -3.56], ["Si", 14.88, -2.75, -0.54], ["Si", 12.86, -0.96, -5.48], ["Si", 12.15, -2.89, 3.46], ["Si", 15.71, -0.95, 2.44], ["Si", 14.9, -2.62, 5.48], ["Si", 12.92, -0.98, 0.49], ["Si", 12.08, 0.82, -2.48], ["Si", 15.63, 2.51, -3.46], ["Si", 14.9, 0.81, -0.53], ["Si", 12.87, 2.62, -5.5], ["Si", 12.12, 0.86, 3.43], ["Si", 4.68, -4.58, -3.55], ["Si", 3.81, -6.36, -0.57], ["Si", 12.94, 2.66, 0.5], ["Si", 11.14, 2.69, 4.63], ["Si", 11.99, 4.45, -2.42], ["Si", 15.53, 6.67, -3.47], ["Si", 14.84, 4.52, -0.61], ["Si", 12.94, 6.47, -5.51], ["Si", 15.78, 4.61, -4.47], ["Si", 13.4, 4.55, -4.26], ["Si", 12.05, 4.47, 3.43], ["Si", 4.76, -1.04, -3.49], ["Si", 3.78, -2.68, -0.64], ["Si", 12.87, 6.28, 0.47], ["Si", 2.62, -0.98, -1.9], ["Si", 17.59, -6.42, -2.48], ["Si", 4.55, 2.56, -9.44], ["Si", 3.76, 0.96, -6.35], ["Si", 18.45, -4.54, -5.48], ["Si", 16.86, 8.12, -4.86], ["Si", 17.63, -6.36, 3.31], ["Si", 4.8, 2.83, -3.53], ["Si", 3.86, 0.75, -0.65], ["Si", 18.54, -4.72, 0.5], ["Si", 5.78, -11.74, -1.55], ["Si", 8.63, -12.01, -1.92], ["Si", 17.67, -2.79, -2.51], ["Si", 10.22, -8.22, -9.51], ["Si", 9.37, -10.05, -6.52], ["Si", 18.56, -0.99, -5.66], ["Si", 6.59, -9.84, -2.59], ["Si", 10.17, -8.23, -3.48], ["Si", 9.33, -10.15, -0.53], ["Si", 7.44, -8.31, -5.5], ["Si", 17.65, 0.74, -2.62], ["Si", 9.93, -4.44, -9.41], ["Si", 9.36, -6.43, -6.46], ["Si", 18.46, 2.64, -5.51], ["Si", 8.29, -4.66, -7.67], ["Si", 6.59, -6.37, -2.47], ["Si", 10.12, -4.7, -3.44], ["Si", 9.33, -6.51, -0.45], ["Si", 7.39, -4.7, -5.37], ["Si", 6.45, -2.69, -8.68], ["Si", 10.09, -0.89, -9.54], ["Si", 9.29, -2.7, -6.75], ["Si", 7.42, -0.93, -11.62], ["Si", 6.46, 0.92, -8.43], ["Si", 10.09, 2.69, -9.47], ["Si", 9.3, 0.78, -6.53], ["Si", 1.89, -0.49, 0.6], ["Pt", 5.4, 0.97, 1.27], ["Pt", 11.18, -8.2, -7.2], ["Pt", 13.92, -8.27, -8.01], ["Pt", 11.15, -9.94, 1.06], ["Pt", 11.11, -4.53, -7.13], ["Pt", 8.34, -10.05, 1.76], ["Pt", 13.91, -4.62, -7.79], ["Pt", 11.11, -6.41, 1.17], ["Pt", 11.08, -0.93, -7.13], ["Pt", 8.32, -6.43, 1.88], ["Pt", 13.88, -0.96, -7.81], ["Pt", 10.88, -2.77, -4.75], ["Pt", 5.61, -0.94, -1.19], ["Pt", 8.37, -0.81, -1.69], ["Pt", 11.08, -2.85, 1.1], ["Pt", 11.03, 2.64, -7.09], ["Pt", 8.29, -2.77, 1.85], ["Pt", 13.9, 2.67, -7.78], ["Pt", 11.1, 0.88, -4.81], ["Pt", 5.92, 2.89, -1.3], ["Pt", 8.35, 0.69, -4.21], ["Pt", 11.12, 0.74, 1.12], ["Pt", 11.13, 6.29, -7.04], ["Pt", 8.28, 0.88, 1.99], ["Pt", 14.21, 6.44, -7.66], ["Pt", 10.66, 4.44, -4.68], ["Pt", 11.14, -8.14, -1.18], ["Pt", 13.89, -8.08, -1.75], ["Pt", 11.1, 4.5, 1.1], ["Pt", 16.68, -4.66, -7.13], ["Pt", 8.35, 4.61, 1.96], ["Pt", 13.92, -8.19, 4.18], ["Pt", 16.63, -6.45, -4.83], ["Pt", 11.14, -4.6, -1.17], ["Pt", 13.89, -6.43, -4.16], ["Pt", 13.92, -4.54, -1.85], ["Pt", 16.76, -6.48, 1.02], ["Pt", 16.71, -1.02, -7.14], ["Pt", 13.89, -6.37, 1.9], ["Pt", 14.36, -4.54, 4.17], ["Pt", 16.63, -2.81, -4.85], ["Pt", 11.13, -1.05, -1.16], ["Pt", 13.81, -2.77, -4.17], ["Pt", 13.89, -0.97, -1.88], ["Pt", 16.7, -2.7, 1.04], ["Pt", 16.76, 2.61, -7.27], ["Pt", 13.9, -2.77, 1.83], ["Pt", 13.92, -0.91, 4.08], ["Pt", 16.71, 0.89, -4.92], ["Pt", 11.14, 2.57, -1.13], ["Pt", 13.87, 0.84, -4.13], ["Pt", 13.91, 2.6, -1.78], ["Pt", 5.62, -6.43, -4.87], ["Pt", 13.93, 0.85, 1.8], ["Pt", 2.9, -4.59, -1.92], ["Pt", 11.06, 6.32, -1.17], ["Pt", 13.79, 6.55, -1.75], ["Pt", 5.58, -2.81, -4.89], ["Pt", 11.23, 6.46, 4.68], ["Pt", 13.87, 4.52, 1.79], ["Pt", 16.71, -4.6, -1.16], ["Pt", 13.76, 8.3, -4.12], ["Pt", 19.47, -4.57, -1.85], ["Pt", 5.58, 0.92, -4.78], ["Pt", 2.9, 0.55, -3.99], ["Pt", 11.08, -10.21, -10.64], ["Pt", 16.69, -0.97, -1.21], ["Pt", 19.39, -2.7, -4.18], ["Pt", 8.4, -8.23, -7.82], ["Pt", 11.13, -9.92, -4.87], ["Pt", 5.58, -8.1, -1.13], ["Pt", 8.4, -10.18, -4.16], ["Pt", 8.4, -8.36, -1.83], ["Pt", 11.1, -6.17, -10.67], ["Pt", 16.89, 2.66, -1.32], ["Pt", 19.46, 0.71, -4.22], ["Pt", 11.14, -6.4, -4.85], ["Pt", 5.64, -4.46, -1.24], ["Pt", 8.38, -6.53, -4.08], ["Pt", 8.37, -4.71, -1.74], ["Pt", 5.54, -6.3, 1.15], ["Pt", 5.48, -0.96, -7.14], ["Pt", 8.26, -2.73, -10.29], ["Pt", 8.24, -0.9, -8.05], ["Pt", 5.5, -2.73, 1.12], ["Pt", 5.55, 2.75, -7.03], ["Pt", 8.2, 1.07, -10.33], ["Pt", 8.27, 2.6, -7.87]]}, "notes_on_the_results": {"doubts": ["Even with no defects, the shaken crystal's atoms ended 0.10 Å (rms) from the sites that another functional gave, so the host is unstable, or its structure depends on the functional. Its own distortion is in these values and in the perfect crystal's.", "In our other runs, in r²SCAN, this crystal distorted throughout a point defect's cell, so part of the value may come from the host's own distortion.", "In the relaxation up to 6 of a cell's atoms on sites moved by over 0.6 Å, so many of its defects may have changed their form, and the name says only how they began."]}, "run_times": ["relaxations with the learned potential PET-MAD, and not DFT, 4 runs (200 atoms): 63 to 138 s each on 4 vCPUs (AMD EPYC, Intel Xeon).", "PBEsol relaxation, in VASP, 6 runs (200 atoms): 1,197 to 5,255 s each on 32 vCPUs (AMD EPYC, Intel Xeon).", "r²SCAN single point with optical matrix elements, in VASP, 6 runs (200 atoms): 1,294 to 3,397 s each on 32 vCPUs (AMD EPYC, Intel Xeon).", "PBEsol single point with optical matrix elements, in VASP, 6 runs (200 atoms): 803 to 1,994 s each on 32 vCPUs (AMD EPYC, Intel Xeon).", "LDA single point with optical matrix elements, in VASP, 6 runs (200 atoms): 789 to 1,366 s each on 32 vCPUs (AMD EPYC, Intel Xeon)."]}